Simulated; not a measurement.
{"formula": "BaFe3(PO4)3", "space_group": "Imma", "property": "effective masses", "method": {"name": "r²SCAN+U without spin–orbit coupling or phonons, as the bare bands' conductivity masses, averaged over each edge's carriers at 300 K", "program": "The DFT code and BoltzTraP2 26.3.1"}, "notes": ["A carrier's mass is the harmonic mean over directions.", "The distance to the next band is the least at one k-point, among the states within 0.1 eV of the edge.", "A density-of-states mass is that of one band with both spins which would hold as many carriers.", "The moments are held in their order, which a real crystal may have lost at 300 K. Another order, even of nearly the same energy, can halve or double a heavy mass.", "Values are capped at 50 mₑ. A heavier mass is only rough, and the interpolation's noise can make it far too light.", "These masses can depend strongly on the U, and with the same U two codes differed by a quarter in one of our tests. Real carriers in such a crystal may hop as small polarons, which are left out.", "Coordinates of k are in the reciprocal axes of the conventional cell.", "The remaining notes are on the crystal's structure and ground state.", "In our tests on oxides, the gap in r²SCAN with a U missed measured ones by 0.5 eV on average, and was about as often too wide as too narrow.", "r²SCAN+U can choose the wrong magnetic order, or give one to a crystal that really has none."], "caution": "Some of these results are doubtful; see the notes after them.", "structure": {"cell": {"a": 10.582, "b": 13.516, "c": 6.641}, "sites": [["Ba", "4e", 0, 0.25, 0.3913], ["Fe", "4a", 0, 0, 0], ["Fe", "8g", 0.25, 0.6319, 0.25], ["P", "4e", 0, 0.25, 0.8964], ["P", "8g", 0.25, 0.0716, 0.25], ["O", "8h", 0, 0.1563, 0.0269], ["O", "8i", 0.1174, 0.25, 0.7578], ["O", "16j", 0.1378, 0.0014, 0.7942], ["O", "16j", 0.2164, 0.1339, 0.4336]], "relaxed_in": "r²SCAN+U (U = 2.5 eV on Fe)", "starting_structure": "a calculated one from the Materials Project"}, "values": {"electron_mass_mₑ": 20, "electron_masses_by_direction_mₑ": {"along b": 16, "along a": 18, "along c": 37}, "electron_density_of_states_mass_mₑ": 9.4, "effective_density_of_conduction_states_at_300_K_per_cm3": 7.3e+20, "conduction_bottom_at": "Γ", "distance_to_the_next_conduction_band_of_its_spin_eV": 0.0, "distance_to_the_conduction_bottom_of_the_other_spin_eV": 2.61, "hole_mass_mₑ": "over 50", "hole_masses_by_direction_mₑ": {"along a": 24, "along b": "over 50", "along c": "over 50"}, "hole_density_of_states_mass_mₑ": 17, "effective_density_of_valence_states_at_300_K_per_cm3": 1.7e+21, "valence_top_at": "zone-boundary point k = (0, 0.5, 0.5)", "distance_to_the_next_valence_band_of_its_spin_eV": 0.0, "distance_to_the_valence_top_of_the_other_spin_eV": 1.02}, "ground_state": {"method": "r²SCAN+U", "program": "dft", "energy_above_hull_meV_per_atom": 0, "magnetic_order": "ferrimagnetic", "kind_of_order_is_decided_in_this_method": false}, "notes_on_the_results": {"notes": ["Holes, whose edge lies at the zone-boundary point k = (0, 0.5, 0.5): 24.2 mₑ along a, 1300 along b and 1500 along c, with a harmonic mean of 70. Their density-of-states mass, that of one band with both spins which would hold as many carriers as all their valleys do, is 16.6 mₑ. At the edge's own wavevector, the next band of its spin lies 0.06 eV lower. Among the states within 0.1 eV of the edge, that vertical distance falls to zero. The other spin's edge lies about 1.02 eV lower.", "The gap of these bands, 0.70 eV, is well under HSE06's, 1.21, but HSE06 can overstate the gaps of such compounds, so either may be the nearer.", "The remaining notes are on the crystal's structure and ground state.", "The magnetic order is undecided, since the lowest states are too close to rank with confidence.", "The gap depends on the order: in r²SCAN+U and on the same k-points, another state, with opposed spins and no net moment, has a gap that is 0.17 eV wider."], "on_the_method": {"known_error": "We have no test on magnets or on bands as narrow as its electrons' and holes', whose masses depend strongly on the functional and the U, and whose real carriers often hop as small polarons."}}, "run_times": {"this_property": ["r²SCAN+U single point with band energies, 7 runs (38 atoms, 96 k-points, spin-polarised): from 29 s (bands at 1 k-point) to 1.9 min (bands at 160 k-points) on 16 vCPUs (AMD EPYC), summing to 9.5 min.", "BoltzTraP2, band interpolation and Boltzmann transport (38 atoms, 10 bands, 97 irreducible k-points): 4 s on 4 vCPUs (AMD EPYC).", "Together these used 2.5 vCPU-hours."]}}